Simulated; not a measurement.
{"formula": "ZrPdSn", "space_group": "F-43m", "property": "electronic permittivity and Born charges", "method": {"name": "HSE06 perturbation theory, with the ions held, on the structure from r²SCAN", "program": "dft", "known_error": "In our tests of HSE06 on 19 crystals without moments, the electronic permittivity was typically 2% from the measured one, and at worst 35% too low."}, "notes": ["The indices and the reflectance, at normal incidence, hold well below the gap and above the vibrations, and the polarisability is by Clausius and Mossotti's relation.", "The structure's stability wasn't tested in HSE06.", "The values leave out spin–orbit coupling.", "The remaining notes are on the crystal's structure and ground state.", "In an intermetallic compound, boride, carbide or silicide of a transition metal, the gap in r²SCAN can be too wide as well as too narrow."], "caution": "Some of these results are doubtful; see the notes after them.", "values": {"electronic_permittivity": 17.4, "refractive_index": 4.18, "principal_refractive_indices": [4.176, 4.176, 4.176], "birefringence": 0.0, "reflectance_below_the_gap": 0.377, "electronic_polarisability_Å3_per_formula_unit": 13.0, "electronic_permittivity_tensor": [[17.4, 0, 0], [0, 17.4, 0], [0, 0, 17.4]], "born_charges_e": [{"site": "Zr", "mean": 2.79}, {"site": "Pd", "mean": -3.47}, {"site": "Sn", "mean": 0.68}]}, "structure": {"cell": {"a": 6.357}, "sites": [["Zr", "4a", 0, 0, 0], ["Pd", "4c", 0.25, 0.25, 0.25], ["Sn", "4b", 0.5, 0.5, 0.5]], "relaxed_in": "r²SCAN", "starting_structure": "a calculated one from the Materials Project"}, "ground_state": {"method": "r²SCAN", "program": "dft", "energy_above_hull_meV_per_atom": 0, "magnetic_order": "none"}, "notes_on_the_results": {"notes": ["Where the gap without exact exchange is narrow or closed, as it is here, HSE06's electronic permittivity can be far off.", "The remaining notes are on the crystal's structure and ground state.", "Learned potentials relaxed some other structures of this formula and put them higher, and DFT didn't calculate them, so one may still be lower."]}, "run_times": {"this_property": ["HSE06 single point (3 atoms, 5×5×5 k-mesh): 8 s on 16 vCPUs (AMD EPYC).", "HSE06 DFPT permittivity and Born charges with their ground state (3 atoms, 5×5×5 k-mesh, 6×6×6 k-mesh for the field's response in a reduced basis, 10×10×10 k-mesh for the sum of the electric susceptibility, 3×3×3 k-mesh for the exact exchange in that response): 60 s on 16 vCPUs (AMD EPYC).", "Together these used 18 vCPU-minutes."]}}